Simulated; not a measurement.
{"formula": "Y3PtTe", "space_group": "P2_1/m", "property": "electric field gradients and quadrupole couplings", "method": {"name": "r²SCAN+rVV10", "program": "dft", "known_error": "These runs use's own PAW data, which differ from the ground state's."}, "notes": ["The gradients are for atoms at rest. Vzz is the tensor's principal value of largest size. A site's number counts its element's sites in the structure's order.", "Spin–orbit coupling is left out, which can move the gradients at and beside Pt and Te. In our tests it moved some heavy elements' by next to nothing, and Bi's in Bi₂Se₃ by over half.", "We haven't compared a gradient at Pt with measurement, so the known error doesn't cover it."], "caution": "Some of these results are doubtful; see the notes after them.", "structure": {"cell": {"a": 7.048, "b": 4.049, "c": 9.615, "beta": 94.43}, "sites": [["Y", "2e", 0.0178, 0.25, 0.1597], ["Y", "2e", 0.5231, 0.25, 0.1645], ["Y", "2e", 0.696, 0.25, 0.5817], ["Pt", "2e", 0.7389, 0.25, 0.9142], ["Te", "2e", 0.2052, 0.25, 0.6484]], "relaxed_in": "r²SCAN+rVV10", "starting_structure": "a calculated one from the Alexandria database"}, "values": {"sites": {"Y1": {"Vzz_1e21_V_per_m2": 3.14, "asymmetry": 0.51}, "Y2": {"Vzz_1e21_V_per_m2": -3.65, "asymmetry": 0.44}, "Y3": {"Vzz_1e21_V_per_m2": 9.96, "asymmetry": 0.49}, "Pt": {"Vzz_1e21_V_per_m2": -38.4, "asymmetry": 0.42, "Vzz_axis": "at 81° to its shortest bond (to Y)"}, "Te": {"Vzz_1e21_V_per_m2": 11.8, "asymmetry": 0.07}}}, "ground_state": {"method": "r²SCAN+rVV10", "program": "dft", "energy_above_hull_meV_per_atom": 83, "magnetic_order": "none"}, "notes_on_the_results": {"notes": ["By Löwdin's projections in the DFT code, Pt's d orbitals hold 8.99 electrons, and dxy + dx²−y² − (dxz + dyz)/2 − dz² is 0.00, with z along the axis of Vzz. These counts move charge from anions to cations, so they compare only between sites with like neighbours, and to about 0.03 electron. A positive imbalance makes Vzz more positive, but uneven p orbitals, which aren't counted, often outweigh it.", "The gradient at Pt is what is left of large parts that cancel.", "At Y1, Y2, Y3 and Te, a coarser mesh of k-points may change the gradient by up to a quarter, or by 0.04 × 10²¹ V/m² where it is small."]}, "run_times": {"this_property": ["r²SCAN+rVV10 single point with electric field gradients (10 atoms, 1,400 k-points): 95 s on 16 vCPUs (Intel Xeon).", "r²SCAN+rVV10 single point with electric field gradients on a coarser k-mesh as a check (10 atoms, 702 k-points): 4.9 min on 4 vCPUs (Intel Xeon).", "r²SCAN+rVV10 single point (10 atoms, 336 k-points): 23 s on 16 vCPUs (AMD EPYC).", "Together these used 51 vCPU-minutes."]}}